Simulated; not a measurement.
{"formula": "VFe11Si4", "space_group": "R-3m", "property": "plasma frequency and Fermi velocity", "method": {"name": "r²SCAN", "program": "The DFT code and BoltzTraP2 26.3.1", "known_error": "In our tests on 28 metals, its plasma frequencies missed the measured ones by 13% in the median and were mostly too high, most of all in the magnets Fe and FeSn, at 1.7 and 2.6 times the measured."}, "notes": ["BoltzTraP2 interpolated the bands from 1250 irreducible k-points. The sums over the Fermi surface are at 300 K, without spin–orbit coupling. The plasma frequency is Drude's, unscreened. All electrons are taken to have one mean free path λ, which isn't calculated. Correlations that make electrons heavier are left out.", "These are the figures of the magnetic order that is given, and can change much with that order.", "The remaining notes are on the crystal's structure and ground state.", "r²SCAN puts the magnetic metals Cr, Fe and Co too low in energy beside many of their compounds, so one that has been made can seem unstable, most of all where that element is among its competing phases.", "r²SCAN can give a metal moments that are too large, or that the real one lacks, and can choose the wrong order."], "structure": {"cell": {"a": 3.975, "c": 38.851}, "sites": [["V", "3a", 0, 0, 0], ["Fe", "3b", 0, 0, 0.5], ["Fe", "6c", 0, 0, 0.0623], ["Fe", "6c", 0, 0, 0.1879], ["Fe", "6c", 0, 0, 0.25], ["Fe", "6c", 0, 0, 0.3134], ["Fe", "6c", 0, 0, 0.4371], ["Si", "6c", 0, 0, 0.1252], ["Si", "6c", 0, 0, 0.3746]], "relaxed_in": "r²SCAN", "starting_structure": "a guess, made by putting other elements into another crystal's structure, and relaxing or resizing it with learned potentials"}, "values": {"plasma_frequency_eV": 2.67, "rms_fermi_velocity_1e5_m_per_s": 2.29, "resistivity_times_mean_free_path_1e-16_ohm_m2": 17.6, "lowest_plasma_frequency_eV": 0.98, "highest_plasma_frequency_eV": 3.2, "resistivity_times_mean_free_path_along_best_axis_1e-16_ohm_m2": 12.5, "resistivity_times_mean_free_path_along_worst_axis_1e-16_ohm_m2": 99.1}, "ground_state": {"method": "r²SCAN", "program": "dft", "energy_above_hull_meV_per_atom": 17, "magnetic_order": "antiferromagnetic"}, "notes_on_the_results": {"notes": ["The plasma frequency is 3.20 eV in the ab plane and 0.98 along c, with a root mean square of 2.67. On their own k-mesh, these sums have 0.58 states per eV and atom at the Fermi level.", "The resistivity times λ is 12.5 × 10⁻¹⁶ Ω m² in the ab plane and 99.1 along c, with a harmonic mean of 17.6."]}, "run_times": {"this_property": ["r²SCAN single point with band energies, 19 runs (32 atoms, 784 k-points, spin-polarised): from 81 s (bands at 66 k-points) to 9.9 min (bands at 208 k-points) on 16 vCPUs, summing to 76 min.", "BoltzTraP2, band interpolation and Boltzmann transport, 5 runs (32 atoms, 38 bands): from 11 s (33 irreducible k-points) to 32 s (1,250 irreducible k-points) on 4 vCPUs (AMD EPYC), summing to 82 s.", "Together these used 20 vCPU-hours."]}}